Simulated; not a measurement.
{"formula": "SrAg4Bi", "space_group": "F-43m", "property": "orbital make-up of the electronic states", "method": {"name": "r²SCAN, with Löwdin's projections of the states", "program": "our DFT code", "known_error": "In our tests on 61 crystals, our DFT code and VASP agreed within 0.05 eV on a centre and 1 point on a share nine times in ten, but another choice of orbitals often changes a share by 10 to 60% of itself, and typically moves a centre by 0.1 eV, or by 0.3 for an early metal's d and 0.7 for a metal's p."}, "notes": ["Our DFT code projects the states on free atoms' orbitals, made orthogonal by Löwdin's method, and our own script averages over energy, so counts and shares are approximate.", "A shell's centre is the mean energy of the middle 80% of its filled states, over all its element's atoms, and its marks are the means around their 10% and 90% points. Its count includes its share of the bonds, so a formally empty shell has one too.", "Energies are from the Fermi level, and states are counted down to −12 eV, or −17 for Bi 6s and Bi 6p. A shell may have gaps between its marks, so its centre is a mean and needn't be a level. Weight in a distant band can pull a mark far out, and the centre too.", "Densities of states are of both spins, and are converged to about 5%, except beside narrow peaks and in dips. Those at the Fermi level are averaged over about 0.1 eV, so beside a steep edge they take in its tail.", "The empty d shell of Sr is projected on for the shares, and not for the counts.", "The d shell of Sr is wide enough to take in part of the neighbours' states, so its weight at the Fermi level can be too high.", "These states are calculated without spin–orbit coupling, which would split Bi 6p."], "caution": "Some of these results are doubtful; see the notes after them.", "structure": {"cell": {"a": 8.135}, "sites": [["Sr", "4a", 0, 0, 0], ["Ag", "16e", 0.6255, 0.6255, 0.6255], ["Bi", "4c", 0.25, 0.25, 0.25]], "relaxed_in": "r²SCAN", "starting_structure": "a calculated one from the Alexandria database"}, "values": {"filled_shells": {"Ag 4d": {"electrons_per_atom": 9.9, "centre_eV": -4.91, "lower_mark_eV": -5.9, "upper_mark_eV": -3.9}, "Bi 6s": {"electrons_per_atom": 1.9, "centre_eV": -11.0, "lower_mark_eV": -11.4, "upper_mark_eV": -6.1}, "Bi 6p": {"electrons_per_atom": 4.1, "centre_eV": -2.61, "lower_mark_eV": -5.5, "upper_mark_eV": -0.8}}, "states_at_the_fermi_level_per_eV_per_atom": 0.3, "mean_states_per_eV_per_atom_in_ranges_from_the_fermi_level": {"−1.5 to 0 eV": 0.29, "−0.3 to 0 eV": 0.4, "0 to 0.3 eV": 0.3, "0 to 1.5 eV": 0.35}, "shares_at_the_fermi_level_percent": {"Bi 6p": 28, "Sr 4d": 11, "Ag 4d": 6, "Bi 6s": 4, "the rest": 52}, "states_at_the_fermi_level_per_eV_per_atom_of_its_element": {"Sr 4d": 0.19, "Ag 4d": 0.025, "Bi 6s": 0.07, "Bi 6p": 0.52}}, "ground_state": {"method": "r²SCAN", "program": "our DFT code", "energy_above_hull_meV_per_atom": 111, "magnetic_order": "none"}, "notes_on_the_results": {"notes": ["Within 1.5 eV of the Fermi level the density of states, per eV and atom and averaged over about 0.1 eV, is highest (0.91) at +1.20 eV. Within 1.5 eV of the Fermi level it is lowest (0.005) at −0.65 eV.", "The rest of the states lies in shells that aren't named, such as most elements' outer s, or in no orbital, as between the atoms. At the Fermi level it is so large that the named shells are a poor description. Most metals' empty p shells aren't projected on, so their neighbours' counts and shares take in part of that weight.", "The remaining notes are on the crystal's structure and ground state.", "Spin–orbit coupling takes the ground state's density of states at the Fermi level from 0.30 to 0.40 per eV per atom."]}, "run_times": {"this_property": ["Our DFT code, r²SCAN single point with density of states, 2 runs (6 atoms, 8×8×8 k-mesh, 14×14×14 k-mesh for the density of states): 23 s each on 4 vCPUs (AMD EPYC).", "Of these, the runs added for the analysis of the shells (methods run: r²SCAN) used 92 vCPU-seconds.", "Of these, the runs added for the analysis of the Fermi level (methods run: r²SCAN) used 92 vCPU-seconds.", "A calculation may also rest on runs that weren't added for it."]}}